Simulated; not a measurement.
{"formula": "CaBi(BO3)2", "space_group": "R-3", "property": "a calculation that gave no result", "of": {"calculation": "a fit to the energies of spin orders", "settings": {"transition": "Curie"}}, "method": {"name": "a fit to the energies of spin orders, for the crystal as relaxed in r²SCAN", "program": "The DFT code for the ground state"}, "notes": ["The remaining notes are on the crystal's structure and ground state.", "r²SCAN can choose the wrong magnetic order, or give one to a crystal that really has none."], "caution": "The crystal's structure or ground state is in some doubt; see the notes after the results.", "structure": {"cell": {"a": 5.021, "c": 16.737}, "sites": [["Ca", "3a", 0, 0, 0], ["Bi", "3b", 0, 0, 0.5], ["B", "6c", 0, 0, 0.2445], ["O", "18f", 0.0023, 0.2752, 0.246]], "relaxed_in": "r²SCAN", "starting_structure": "a calculated one from the Alexandria database"}, "ground_state": {"method": "r²SCAN", "program": "dft", "energy_above_hull_meV_per_atom": 45, "magnetic_order": "ferromagnetic", "kind_of_order_is_decided_in_this_method": false}, "notes_on_the_results": {"notes": ["The calculation in r²SCAN gave no ordering temperature. The couplings were to be fitted to the energies of collinear orders. 13 runs were made, in cells of up to 20 atoms, of which 10 are left out, for moments that changed their sizes or directions. The k-meshes have 90 to 196 points. That leaves too few to fix the couplings, so there are no values. Spins that turn over or change size with their order don't follow a Heisenberg model.", "The remaining notes are on the crystal's structure and ground state.", "The magnetic order is undecided, since no order with opposed spins was tried.", "In r²SCAN, a gap as narrow as this crystal's is often half the real one, or less.", "By the formula's charges, its Bi has a partly filled s shell, so in the real crystal those ions may split into two valences, and have no moments. In our tests the lowest forms of BaBiO₃, SrBiO₃ and BiO₂ had two Bi sites and no moments."]}, "run_times": {"this_calculation": ["r²SCAN single point, 10 runs (spin-polarised): from 8 s (20 atoms, 98 k-points) to 21 s (20 atoms, 90 k-points) on 16 vCPUs (AMD EPYC), summing to 2.1 min.", "r²SCAN single point, 3 runs (10 atoms, 196 k-points, spin-polarised): 13 to 19 s each on 4 vCPUs (AMD EPYC), summing to 45 s.", "Together these used 37 vCPU-minutes."]}}